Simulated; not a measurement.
{"formula": "Ni3S4", "space_group": "Fd-3m", "property": "relaxed structure and ground state", "method": {"name": "rev-vdW-DF2", "program": "VASP 6.6.1", "in_general": "The crystal is relaxed with density functional theory in VASP, a plane-wave PAW code, using rev-vdW-DF2, a nonlocal van der Waals functional, with spin. DFT starts from a learned potential's guess (PET-MAD or PET-OMat) where that lies near the starting structure, and from the starting structure too where the guess goes far. A few collinear magnetic orders are tried wherever a moment survives, and the relaxation keeps the starting symmetry unless such an order lowers it. All this is at 0 K, for perfectly ordered crystals, without zero-point energy, spin–orbit coupling or a Hubbard U. VASP gives the energies, forces and stresses, and our own optimiser moves the atoms and the cell, with the stress corrected for the finite cutoff."}, "structure": {"origin_choice": 2, "cell": {"a": 9.409}, "sites": [["Ni", "8a", 0.125, 0.125, 0.125], ["Ni", "16d", 0.5, 0.5, 0.5], ["S", "32e", 0.2584, 0.2584, 0.2584]], "relaxed_in": "rev-vdW-DF2", "starting_structure": "a measured one from the Crystallography Open Database", "before_relaxation": {"space_group": "Fd-3m", "origin_choice": 2, "cell": {"a": 9.457}, "sites": [["Ni", "8a", 0.125, 0.125, 0.125], ["Ni", "16d", 0.5, 0.5, 0.5], ["S", "32e", 0.26, 0.26, 0.26]]}}, "values": {"volume_Å3_per_atom": 14.87, "density_g_per_cm3": 4.85, "formation_energy_eV_per_atom": -0.464, "band_gap_eV": 0.0, "magnetic_order": "none"}, "measured": ["Measured at an unlisted temperature: a = 9.457 Å (Arkiv for Mineralogi och Geologi 24, 1, 1947; COD 9009863). Cells that old were often given in kX units, and so may be 0.2% too short. The relaxed volume is 1.5% smaller. In the measured cell, the relaxed fractional coordinates put every atom within 0.03 Å of its measured place."], "notes_on_the_results": {"notes": ["Relaxed Ni₃S₄: space group Fd-3m, 14 atoms in the primitive cell, 14.87 Å³ per atom, 4.85 g/cm³", "Neighbours: Ni1 has 4 S at 2.17 Å [NiS₄ tetrahedron]. Ni2 has 6 S at 2.28 Å [NiS₆ octahedron, angles 86 to 94°]. S has 4 Ni (1 at 2.17 and 3 at 2.28 Å). The shortest Ni–Ni distance is 3.33 Å.", "Formation energy: −0.464 eV per atom, from ferromagnetic fcc Ni (space group Fm-3m) and orthorhombic S₈ (space group Fddd).", "Magnetism: no moments. No lower state came from starting with parallel or opposed spins.", "Band gap (rev-vdW-DF2): none, so it is a metal. The density of states at the Fermi level, averaged over about 0.1 eV, is 0.64 per eV per atom."]}, "run_times": {"this_calculation": ["VASP, rev-vdW-DF2 single point, 12 runs (14 atoms): from 54 s (128 k-points, light settings) to 4.3 min (5×5×5 k-mesh, spin-polarised, light settings) on 16 vCPUs, summing to 21 min.", "VASP, rev-vdW-DF2 single point, 3 runs (28 atoms, 64 k-points, spin-polarised, light settings): 3.2 to 8.1 min each on 32 vCPUs, summing to 15 min.", "The learned potential PET-OMat, finite-difference Hessian to precondition DFT's relaxation (14 atoms): 10 s on 4 vCPUs (AMD EPYC).", "VASP, rev-vdW-DF2 relaxation (14 atoms, 5×5×5 k-mesh, 4 steps): 3.7 min on 16 vCPUs (AMD EPYC).", "VASP, rev-vdW-DF2 single point with band energies (14 atoms, 6×6×6 k-mesh, bands at 29 k-points): 3.3 min on 16 vCPUs (AMD EPYC).", "Together these used 15 vCPU-hours."]}}